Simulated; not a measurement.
{"formula": "NiPtO3", "space_group": "R-3", "property": "phonon spectrum", "method": {"name": "harmonic phonons by finite displacements in r²SCAN+U", "program": "The DFT code for the forces and phonopy 4.13 for the interpolation, with our own scripts for the force constants and sums", "known_error": "In our tests of r²SCAN on magnetic insulators, mostly with a U, the highest optical frequency at Γ, without any longitudinal shift, was typically 1% from the measured one and at worst 35% (17 crystals), and the entropy, which lacks the spins' part, up to 22% too low (4)."}, "notes": ["The force constants are from frozen waves at 4 distinct wavevectors, on a superlattice that is at least 10 Å across.", "The LO–TO splitting is from Born charges and ε∞ found by perturbation theory with PBEsol+U, on the crystal as relaxed in PBEsol+U, with a U of 6.2 eV on Ni, so the longitudinal modes and the highest frequency are less sure than the rest.", "The sums over the modes are given whether or not the crystal survives to each temperature, and leave out anharmonicity, thermal expansion and the spins' part.", "An instability between the calculated wavevectors could be missed, as could a weak one to a uniform strain.", "The Debye temperature is that of a Debye spectrum with the same mean frequency, and can lie far from the usual one, which rests on the sound waves.", "The dispersion's lines are in the reciprocal axes of the conventional cell, and run from Γ up to the wave that doubles the primitive cell. A point with * is interpolated, which is least sure for the lowest branches, and can make a real mode imaginary. At ζ = 0 the longitudinal modes have their shift for that direction.", "Wavevectors q are in the reciprocal axes of the conventional cell.", "The values leave out spin–orbit coupling.", "The remaining notes are on the crystal's structure and ground state.", "In our tests on oxides of divalent Mn or Ni, the gap in r²SCAN with a U was mostly too narrow, by up to 1.8 eV.", "r²SCAN+U can choose the wrong magnetic order, or give one to a crystal that really has none."], "structure": {"cell": {"a": 5.165, "c": 13.751}, "sites": [["Ni", "6c", 0, 0, 0.1417], ["Pt", "6c", 0, 0, 0.3429], ["O", "18f", 0.0069, 0.3079, 0.2513]], "relaxed_in": "r²SCAN+U (U = 2.4 eV on Ni)", "starting_structure": "a calculated one from the Open Quantum Materials Database"}, "values": {"has_imaginary_modes": false, "highest_frequency_cm-1": 659, "optical_frequencies_at_gamma_cm-1": [168, 204, 204, 218, 227, 227, 250, 250, 251, 358, 358, 380, 380, 380, 421, 538, 552, 570, 570, 572, 572, 597, 597, 602, 615, 615, 656], "frequencies_at_zone_boundary_cm-1": {"q = (0, 0, 3/2)": [81, 81, 138, 164, 164, 168, 194, 246, 246, 247, 247, 247, 362, 362, 377, 380, 380, 418, 528, 556, 556, 570, 570, 593, 593, 595, 625, 625, 647, 655], "q = (1/2, 0, 1/2)": [101, 113, 113, 142, 171, 175, 197, 222, 224, 234, 245, 250, 351, 361, 389, 396, 410, 415, 542, 543, 557, 560, 580, 586, 593, 605, 630, 631, 632, 649], "q = (0, 1/2, 1)": [102, 112, 143, 164, 172, 173, 178, 193, 206, 223, 248, 275, 358, 364, 373, 393, 409, 410, 542, 550, 558, 559, 576, 582, 604, 609, 614, 625, 634, 636]}, "dispersion_cm-1": {"(ζ, 0, 0)": {"ζ = 0": [0, 0, 0, 168, 204, 211, 218, 227, 227, 250, 250, 251, 357, 357, 380, 380, 384, 421, 538, 552, 570, 572, 572, 597, 597, 601, 602, 615, 652, 656], "ζ = 3/4*": [84, 90, 128, 153, 171, 177, 206, 211, 222, 245, 251, 260, 355, 366, 380, 387, 398, 411, 538, 552, 559, 565, 579, 588, 593, 603, 613, 627, 642, 650], "ζ = 3/2": [102, 112, 143, 164, 172, 173, 178, 193, 206, 223, 248, 275, 358, 364, 373, 393, 409, 410, 542, 550, 558, 559, 576, 582, 604, 609, 614, 625, 634, 636]}, "(ζ, ζ, 0)": {"ζ = 0": [0, 0, 0, 168, 204, 211, 218, 227, 227, 250, 250, 251, 357, 357, 380, 380, 384, 421, 538, 552, 570, 572, 572, 597, 597, 601, 602, 615, 652, 656], "ζ = 1/3*": [115, 118, 124, 143, 158, 182, 194, 203, 222, 235, 245, 249, 351, 367, 384, 396, 405, 420, 539, 551, 555, 555, 575, 578, 602, 605, 620, 628, 632, 653], "ζ = 1/2": [102, 112, 143, 164, 172, 173, 178, 193, 206, 223, 248, 275, 358, 364, 373, 393, 409, 410, 542, 550, 558, 559, 576, 582, 604, 609, 614, 625, 634, 636]}, "(0, 0, ζ)": {"ζ = 0": [0, 0, 0, 168, 204, 204, 218, 227, 227, 250, 250, 278, 357, 357, 380, 380, 380, 421, 538, 570, 570, 572, 572, 593, 597, 597, 615, 615, 625, 656], "ζ = 3/4*": [52, 52, 90, 169, 184, 184, 207, 236, 236, 251, 251, 264, 362, 362, 378, 378, 379, 420, 533, 563, 563, 574, 574, 590, 590, 592, 623, 623, 634, 659], "ζ = 3/2": [81, 81, 138, 164, 164, 168, 194, 246, 246, 247, 247, 247, 362, 362, 377, 380, 380, 418, 528, 556, 556, 570, 570, 593, 593, 595, 625, 625, 647, 655]}}, "density_of_states": {"bin_width_cm-1": 40, "percent_of_modes": [0, 2, 5, 6, 10, 10, 8, 0, 4, 11, 6, 0, 0, 10, 13, 13, 4]}, "mean_frequency_cm-1": 386, "mean_frequency_by_element_cm-1": {"Ni": 220, "Pt": 205, "O": 502}, "debye_temperature_of_the_mean_frequency_K": 741, "widest_gap_cm-1": 107, "branch_groups": [{"branches": 12, "range_cm-1": [0, 278], "kinetic_energy_percent": {"Ni": 47, "Pt": 44}}, {"branches": 6, "range_cm-1": [350, 421], "kinetic_energy_percent": {"O": 91}}, {"branches": 12, "range_cm-1": [528, 659], "kinetic_energy_percent": {"O": 95}}], "zero_point_energy_meV_per_atom": 71.9, "vibrational_free_energy_meV_per_atom": {"50 K": 72, "100 K": 71, "200 K": 63, "298 K": 49, "600 K": -30, "1000 K": -189}, "vibrational_entropy_J_per_K_mol_atoms": {"50 K": 0.8, "100 K": 3.7, "200 K": 10.7, "298 K": 17.2, "600 K": 31.8, "1000 K": 43.9}, "isochoric_heat_capacity_J_per_K_mol_atoms": {"50 K": 2.1, "100 K": 6.6, "200 K": 14.0, "298 K": 18.4, "600 K": 22.9, "1000 K": 24.2}, "isochoric_specific_heat_at_298_K_J_per_g_K": 0.304, "mean_on_site_force_constant_N_per_m": {"Ni": 188, "Pt": 686, "O": 255}, "rms_displacement_along_one_axis_at_298_K_Å": {"Ni": 0.064, "Pt": 0.049, "O": 0.068}, "rms_displacement_along_one_axis_at_0_K_Å": {"Ni": 0.038, "Pt": 0.024, "O": 0.05}, "rms_displacement_by_axis_at_298_K_Å": {"Ni": {"c": 0.066, "perpendicular to c": 0.063}, "Pt": {"c": 0.053, "perpendicular to c": 0.047}, "O": {"c": 0.071, "perpendicular to c": 0.066}}}, "ground_state": {"method": "r²SCAN+U", "program": "dft", "energy_above_hull_meV_per_atom": 10, "magnetic_order": "antiferromagnetic"}, "notes_on_the_results": {"notes": ["The optical frequencies at Γ are without the shift of the longitudinal modes, which takes none above the highest.", "The zone's boundary is listed only where a wave doubles the cell. The softest mode there has 81% of its kinetic energy on Pt and 13% on O, and moves the atoms mostly perpendicular to c. Pt moves furthest.", "The forces are those of its calculated antiferromagnetic order at 0 K."]}, "run_times": {"this_property": ["r²SCAN+U single point, 48 runs (spin-polarised): from 10 s (20 atoms, 108 k-points) to 51 s (40 atoms, 54 k-points) on 16 vCPUs (AMD EPYC), summing to 30 min.", "PBEsol+U single point (20 atoms, 49 k-points, spin-polarised): 10 s on 4 vCPUs (AMD EPYC).", "PBEsol+U single point (20 atoms, 196 k-points, spin-polarised): 9 s on 16 vCPUs (AMD EPYC).", "PBEsol+U relaxation (20 atoms, 49 k-points, spin-polarised, 5 steps): 6 s on 16 vCPUs (AMD EPYC).", "PBEsol+U single point with band energies, 3 runs (20 atoms, 196 k-points, spin-polarised): from 11 s (bands at 31 k-points) to 12 s (bands at 45 k-points) on 16 vCPUs (AMD EPYC), summing to 35 s.", "PBEsol+U DFPT permittivity and Born charges with their ground state (20 atoms, 81 k-points, further k-points of its own for the field's response, spin-polarised): 34 s on 16 vCPUs (AMD EPYC).", "phonopy, phonon spectrum and thermal properties from given force constants (10 atoms): 5 s on 4 vCPUs (AMD EPYC).", "phonopy, phonon density of states from given force constants (10 atoms): 3 s on 4 vCPUs (AMD EPYC).", "phonopy, phonon dispersion from given force constants (10 atoms): 2 s on 4 vCPUs (AMD EPYC).", "Together these used 8.4 vCPU-hours."]}}